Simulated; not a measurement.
{"formula": "Na3Cd2PaS6", "space_group": "C2/m", "property": "band gap", "method": {"name": "HSE06, without phonons or spin–orbit coupling, but for the values that name the coupling", "program": "dft", "known_error": "In our three tests on gaps that end in an empty f level, HSE06 without spin–orbit coupling lay 0 to 1.1 eV above the measured optical gap."}, "notes": ["HSE06's band edges were sought on its k-mesh, at points where the ground state's bands lie at or near their edges, and where its own levels pointed to a narrower gap. So a place that symmetry doesn't fix is usually taken from those bands, and is only rough.", "The change that spin–orbit coupling makes to the gap is from HSE06 made self-consistent with it.", "Coordinates of k are in the reciprocal axes of the conventional cell.", "The remaining notes are on the crystal's structure and ground state.", "Few compounds of Pa have been made, so a missing competing phase is likelier than usual."], "structure": {"cell": {"a": 6.725, "b": 11.648, "c": 7.049, "beta": 108.53}, "sites": [["Na", "2a", 0, 0, 0], ["Na", "4g", 0, 0.3294, 0], ["Cd", "4h", 0, 0.1662, 0.5], ["Pa", "2d", 0, 0.5, 0.5], ["S", "4i", 0.252, 0, 0.729], ["S", "8j", 0.2387, 0.3375, 0.7295]], "relaxed_in": "r²SCAN", "starting_structure": "a calculated one from the Alexandria database"}, "values": {"band_gap_eV": 3.01, "gap_type": "indirect", "valence_top_at": "near k = (0.35, 1, −0.36)", "conduction_bottom_at": "zone-boundary point k = (0, 1, 0.5)", "least_direct_gap_eV": 3.05, "least_direct_gap_at": "near k = (0.35, 1, −0.36)", "band_gap_with_spin_orbit_eV": 2.86, "gap_type_with_spin_orbit": "indirect, but nearly direct", "least_direct_gap_with_spin_orbit_eV": 2.88}, "ground_state": {"method": "r²SCAN", "program": "dft", "energy_above_hull_meV_per_atom": 17, "band_gap_eV": 1.95, "band_gap_with_spin_orbit_eV": 1.82, "magnetic_order": "none"}, "run_times": {"this_property": ["HSE06 single point with band energies, 2 runs (12 atoms): 28 s (18 k-points, bands at 3 k-points) and 53 s (36 k-points, bands at 4 k-points) on 16 vCPUs (AMD EPYC).", "HSE06+SOC single point with band energies (12 atoms, 18 k-points, bands at 3 k-points): 3.9 min on 16 vCPUs (Intel Xeon).", "Together these used 84 vCPU-minutes."]}}